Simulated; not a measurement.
{"formula": "CuCo2(PO4)2", "space_group": "P-1", "property": "band gap", "method": {"name": "HSE06, without phonons or spin–orbit coupling", "program": "dft", "known_error": "In our tests on 44 magnetic insulators of 3d metals, HSE06 missed the measured gap, mostly an edge of absorption, by 0.7 eV on average, and was usually too wide."}, "notes": ["Whether the gap is direct is judged in the zone of the magnetic cell, which is twice as large as the crystal's primitive cell and folds its bands.", "Excitations within a partly filled d shell can absorb light far below this gap.", "The remaining notes are on the crystal's structure and ground state.", "r²SCAN+U can choose the wrong magnetic order, or give one to a crystal that really has none."], "caution": "The crystal's structure or ground state is in some doubt; see the notes after the results.", "structure": {"cell": {"a": 4.819, "b": 5.241, "c": 6.482, "alpha": 72.38, "beta": 86.6, "gamma": 68.45}, "sites": [["Cu", "1a", 0, 0, 0], ["Co", "2i", 0.289, 0.2486, 0.3171], ["P", "2i", 0.3608, 0.3522, 0.782], ["O", "2i", 0.1546, 0.6584, 0.6684], ["O", "2i", 0.2361, 0.2242, -0.0022], ["O", "2i", 0.3281, 0.6442, 0.1687], ["O", "2i", 0.3969, 0.1552, 0.638]], "relaxed_in": "r²SCAN+U (U = 2.3 eV on Co)", "starting_structure": "a calculated one from the Open Quantum Materials Database"}, "values": {"band_gap_eV": 3.39, "gap_type": "indirect", "least_direct_gap_eV": 3.47, "sizes_of_the_largest_moments_within_atomic_spheres_μB": {"Co": 2.6, "Cu": 0.76}}, "ground_state": {"method": "r²SCAN+U", "program": "dft", "energy_above_hull_meV_per_atom": 0, "band_gap_eV": 1.54, "magnetic_order": "antiferromagnetic", "kind_of_order_is_decided_in_this_method": false}, "notes_on_the_results": {"notes": ["The remaining notes are on the crystal's structure and ground state.", "The magnetic order is undecided, since the lowest states are too close to rank with confidence."]}, "run_times": {"this_property": ["HSE06 single point with band energies (26 atoms, 30 k-points, bands at 8 k-points, spin-polarised): 95 s on 16 vCPUs (AMD EPYC)."]}}